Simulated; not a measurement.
{"formula": "ScSi4B18C", "space_group": "C2/m", "property": "electric field gradients and quadrupole couplings", "method": {"name": "r²SCAN", "program": "dft", "known_error": "In our tests on 74 crystals, 83 quadrupole couplings of various elements lay typically 10% from the measured ones, and within 25% four times in five, though small ones can be far off."}, "notes": ["The gradients are for atoms at rest. Vzz is the tensor's principal value of largest size. A coupling is the size of eQVzz/h, for the isotope's tabulated quadrupole moment Q (Stone, IAEA, INDC(NDS)-0833, 2021). A site's number counts its element's sites in the structure's order.", "The remaining notes are on the crystal's structure and ground state.", "In an intermetallic compound, boride, carbide or silicide of a transition metal, the gap in r²SCAN can be too wide as well as too narrow."], "caution": "Some of these results are doubtful; see the notes after them.", "structure": {"cell": {"a": 12.193, "b": 9.961, "c": 7.83, "beta": 104.95}, "sites": [["Sc", "4e", 0.25, 0.25, 0], ["Si", "4i", 0.0715, 0, 0.9273], ["Si", "4i", 0.2357, 0, 0.1572], ["Si", "8j", 0.0403, 0.1932, 0.7575], ["B", "4i", 0.376, 0, 0.0627], ["B", "4i", 0.4881, 0, 0.7694], ["B", "8j", 0.035, 0.356, 0.9135], ["B", "8j", 0.1101, 0.41, 0.1265], ["B", "8j", 0.118, 0.2045, 0.393], ["B", "8j", 0.142, 0.3705, 0.4881], ["B", "8j", 0.1574, 0.2192, 0.6246], ["B", "8j", 0.1972, 0.3235, 0.3007], ["B", "8j", 0.2117, 0.0851, 0.5219], ["B", "8j", 0.2386, 0.1537, 0.325], ["C", "4i", 0.4482, 0, 0.5509]], "relaxed_in": "r²SCAN", "starting_structure": "a guess, made by putting other elements into another crystal's structure, and relaxing or resizing it with learned potentials"}, "values": {"sites": {"Sc": {"Vzz_1e21_V_per_m2": 1.71, "asymmetry": 0.3, "isotope": "45Sc", "quadrupole_coupling_size_MHz": 9.1, "highest_NQR_line_MHz": 1.93}, "Si1": {"Vzz_1e21_V_per_m2": 1.52, "asymmetry": 0.64}, "Si2": {"Vzz_1e21_V_per_m2": 2.64, "asymmetry": 0.26}, "Si3": {"Vzz_1e21_V_per_m2": -3.66, "asymmetry": 0.94}, "B1": {"Vzz_1e21_V_per_m2": -0.53, "asymmetry": 0.6, "Vzz_axis": "at 49° to its shortest bond (to B)", "isotope": "11B", "quadrupole_coupling_size_MHz": 0.523, "highest_NQR_line_MHz": 0.277}, "B2": {"Vzz_1e21_V_per_m2": -1.27, "asymmetry": 0.17, "Vzz_axis": "towards a neighbouring C", "isotope": "11B", "quadrupole_coupling_size_MHz": 1.25, "highest_NQR_line_MHz": 0.627}, "B3": {"Vzz_1e21_V_per_m2": -0.63, "asymmetry": 0.73, "Vzz_axis": "at 41° to its shortest bond (to B)", "isotope": "11B", "quadrupole_coupling_size_MHz": 0.615, "highest_NQR_line_MHz": 0.334}, "B4": {"Vzz_1e21_V_per_m2": -0.99, "asymmetry": 0.24, "Vzz_axis": "towards a neighbouring B", "isotope": "11B", "quadrupole_coupling_size_MHz": 0.967, "highest_NQR_line_MHz": 0.488}, "B5": {"Vzz_1e21_V_per_m2": -0.53, "asymmetry": 0.68, "Vzz_axis": "at 53° to its shortest bond (to B)", "isotope": "11B", "quadrupole_coupling_size_MHz": 0.52, "highest_NQR_line_MHz": 0.279}, "B6": {"Vzz_1e21_V_per_m2": -1.06, "asymmetry": 0.24, "Vzz_axis": "towards a neighbouring C", "isotope": "11B", "quadrupole_coupling_size_MHz": 1.04, "highest_NQR_line_MHz": 0.523}, "B7": {"Vzz_1e21_V_per_m2": -0.69, "asymmetry": 0.32, "Vzz_axis": "at 61° to its shortest bond (to B)", "isotope": "11B", "quadrupole_coupling_size_MHz": 0.677, "highest_NQR_line_MHz": 0.344}, "B8": {"Vzz_1e21_V_per_m2": -0.82, "asymmetry": 0.17, "Vzz_axis": "towards a neighbouring B", "isotope": "11B", "quadrupole_coupling_size_MHz": 0.804, "highest_NQR_line_MHz": 0.404}, "B9": {"Vzz_1e21_V_per_m2": -1.45, "asymmetry": 0.19, "Vzz_axis": "towards a neighbouring B", "isotope": "11B", "quadrupole_coupling_size_MHz": 1.42, "highest_NQR_line_MHz": 0.715}, "B10": {"Vzz_1e21_V_per_m2": -0.26, "asymmetry": 0.81, "Vzz_axis": "at 15° to its shortest bond (to B)", "isotope": "11B", "quadrupole_coupling_size_MHz": 0.257, "highest_NQR_line_MHz": 0.142}, "C": {"Vzz_1e21_V_per_m2": 1.62, "asymmetry": 0.02}}}, "ground_state": {"method": "r²SCAN", "program": "dft", "energy_above_hull_meV_per_atom": 0, "magnetic_order": "none"}, "notes_on_the_results": {"notes": ["By Löwdin's projections, B2's p orbital along the axis of Vzz holds 0.82 electrons, and the two across it 0.68 each on average; B6's p orbital along the axis of Vzz holds 0.81 electrons, and the two across it 0.69 each on average; B9's p orbital along the axis of Vzz holds 0.93 electrons, and the two across it 0.71 each on average. These counts move charge from anions to cations, so they compare only between sites with like neighbours, and to about 0.03 electron. In our tests such counts followed large changes of a gradient, but not always those of about 10%.", "Where the asymmetry is near 1, Vzz's sign and axis say little."]}, "run_times": {"this_property": ["r²SCAN single point with electric field gradients (48 atoms, 105 k-points): 12 s on 16 vCPUs (AMD EPYC).", "r²SCAN single point (48 atoms, 105 k-points): 23 s on 16 vCPUs (AMD EPYC).", "Together these used 9.3 vCPU-minutes."]}}